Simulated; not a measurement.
{"material": "amorphous Ge₃₁As₁₉Se₅₀", "family": "infrared chalcogenide glasses", "design": {"base": "Se", "second": "As", "second_percent": 19, "third": "Ge", "third_percent": 31, "fourth": null, "fourth_percent": 0}, "nominal_atomic_percent": {"As": 19.0, "Ge": 31.0, "Se": 50.0}, "method": "One cell of this glass, which learned potentials quenched from the melt and DFT then relaxed. One cell's values scatter about the glass's. The melts were cooled under a load, which was chosen to bring six trial glasses near their measured densities. So fast a quench leaves more disorder than a real glass has, and the composition may really crystallise or unmix. VASP then calculated the cells in r²SCAN+rVV10 at one k-point, without spin. A cell counts as relaxed if no force is over 0.15 eV/Å. A learned potential proposes how the ions follow a strain or a field, and directions in which it slides are pinned. That can leave one cell's modulus a fifth too high. The moduli are Voigt's averages, an upper bound. Neighbours are counted within 0.4 Å of the sum of their covalent radii but not across four-membered rings, and their means are over the atoms. The mean bond length averages each kind of bond's median. The formation energy is from the elements' crystals and molecules, whose runs had their own cutoff and k-meshes, with no correction. The electrons' responses are plain r²SCAN's. The spectrum is of independent electrons on a finer mesh, with the empty bands raised by HSE06's shift. Tauc's line is fitted where α is 100,000 to 400,000 per cm. The index is at 1550 nm, from that spectrum alone. The index leaves out the defects' absorption, below the Tauc gap or under 0.25 eV in r²SCAN. A nearly gapless cell's index can be a fifth from the others'.", "check_against_measurements": {"summary": "Against measurements on chalcogenide films and glasses, this method's mean error, and its root-mean-square error in a change, were: density 3% low and 4% (32 cases, and 1 with no value); Young's modulus 14% low and 20% (32 cases); index 7% high and 11% (18 cases); dielectric constant κ 4% high and 24% (8 cases, and 2 with no value); Tauc gap 22% low and 29% (27 cases). Over amorphous materials of all sorts, they were 1% high and 2% for 50 bond lengths, and 1% high and 13% for 53 coordination numbers. Between like materials the Tauc gap did no better than predicting no change. There were too few cases to judge dielectric constant κ. No formation energy or thermal conductivity was compared.", "properties": {"density": {"bar": "met", "least_change_taken_as_resolved": "10%"}, "Young's modulus": {"bar": "missed, with an error in a change of 20%, against a bar of 13% and 44% for predicting no change", "least_change_taken_as_resolved": "22%"}, "refractive index": {"bar": "missed, with an error in a change of 11%, against a bar of 3.5% and 22% for predicting no change", "least_change_taken_as_resolved": "13%"}, "mean bond length": {"bar": "missed, with an error in a change of 2.7% among films, against a bar of 2% and 22% for predicting no change", "least_change_taken_as_resolved": "4%"}, "mean coordination number": {"bar": "missed, with an error in a change of 13% (15% among films), against a bar of 10% and 69% for predicting no change", "least_change_taken_as_resolved": "17%"}}, "failed": {"Tauc gap, between like materials": "an error in a change of 29%, against a bar of 9% and 24% for predicting no change"}}, "atoms_in_the_cell": {"As": 20, "Ge": 32, "Se": 52}, "density_g_per_cm3": 4.626, "youngs_modulus_gpa": 28.576, "mean_coordination": 2.788, "mean_bond_length_angstrom": 2.44, "formation_energy_ev_per_atom": -0.116, "static_dielectric_constant": 13.112, "refractive_index": 3.109, "tauc_gap_ev": 1.123, "bulk_modulus_gpa": 20.906, "shear_modulus_gpa": 11.231, "electronic_dielectric_constant": 8.945, "hse06_gap_between_levels_at_gamma_ev": 1.286, "failures": [], "structure_from_the_learned_potential": {"cubic_cell_side_angstrom": 14.17, "positions_angstrom": {"As": [[0.987, 1.963, 12.537], [0.037, 7.851, 2.338], [6.329, 6.429, 2.273], [0.624, 4.978, 9.902], [5.454, 5.449, 4.365], [0.808, 9.832, 1.06], [7.06, 3.593, 4.929], [7.306, 3.332, 10.829], [11.014, 12.244, 5.747], [6.482, 4.72, 8.947], [0.067, 6.857, 8.386], [10.011, 8.422, 5.742], [6.814, 12.483, 0.6], [1.696, 13.276, 0.149], [12.449, 12.52, 2.072], [13.948, 13.937, 12.832], [0.807, 12.318, 11.126], [8.353, 6.577, 9.956], [5.577, 4.159, 1.512], [13.01, 11.058, 0.157]], "Ge": [[12.962, 8.848, 4.233], [11.445, 12.348, 11.328], [12.686, 7.461, 10.188], [6.673, 13.744, 6.475], [7.64, 2.115, 2.83], [11.64, 10.909, 3.732], [5.284, 2.624, 7.993], [2.802, 4.826, 8.833], [8.829, 8.34, 3.593], [9.47, 13.885, 4.672], [4.031, 12.697, 4.776], [10.234, 5.045, 9.585], [3.126, 7.84, 7.133], [6.421, 14.124, 2.482], [10.26, 10.054, 10.894], [4.511, 9.29, 0.006], [8.842, 14.163, 12.47], [7.136, 12.119, 9.782], [13.41, 3.54, 8.399], [11.307, 0.659, 0.42], [0.224, 3.341, 2.002], [12.67, 2.203, 4.866], [1.367, 10.944, 6.295], [6.477, 7.268, 5.66], [7.854, 10.139, 13.126], [14.067, 0.192, 8.087], [5.437, 10.628, 6.703], [2.834, 5.858, 0.582], [3.73, 13.373, 8.574], [11.319, 9.288, 0.534], [1.151, 8.55, 13.149], [0.583, 13.287, 2.421]], "Se": [[4.175, 0.347, 3.069], [4.626, 11.485, 1.024], [7.841, 9.821, 10.589], [2.818, 9.106, 5.21], [1.832, 8.406, 9.042], [8.604, 6.683, 6.596], [13.26, 12.196, 9.406], [2.264, 4.527, 2.47], [1.813, 11.726, 3.802], [10.027, 1.969, 12.925], [9.939, 1.393, 2.956], [9.944, 12.778, 14.041], [7.748, 11.534, 7.436], [10.975, 8.683, 9.089], [13.486, 9.597, 6.373], [13.528, 9.152, 11.682], [1.064, 6.181, 13.232], [0.595, 1.349, 3.432], [9.7, 10.215, 2.214], [9.421, 13.48, 10.235], [13.537, 3.088, 13.982], [3.163, 9.391, 12.206], [12.594, 1.625, 9.498], [5.165, 2.28, 5.611], [12.648, 4.249, 3.202], [9.908, 8.553, 12.906], [0.351, 2.85, 6.435], [4.596, 4.814, 13.573], [6.489, 13.866, 12.784], [2.864, 14.077, 6.491], [11.599, 4.942, 7.62], [3.43, 7.923, 1.687], [7.979, 5.359, 11.962], [7.549, 12.57, 3.97], [4.621, 5.71, 10.114], [6.493, 8.187, 13.635], [12.219, 7.211, 1.145], [5.848, 0.435, 8.963], [2.259, 14.094, 10.36], [5.507, 8.176, 7.701], [13.068, 13.424, 5.795], [8.764, 6.275, 2.434], [11.628, 6.963, 4.762], [4.252, 11.119, 8.912], [6.646, 9.15, 4.184], [2.627, 1.315, 0.02], [11.823, 5.562, 11.358], [7.672, 3.266, 0.756], [8.712, 0.966, 6.525], [3.058, 2.515, 8.762], [9.306, 2.839, 9.595], [2.88, 5.573, 6.573]]}}, "structure_relaxed_by_dft": {"cubic_cell_side_angstrom": 14.172, "positions_angstrom": {"As": [[1.092, 1.952, 12.504], [0.042, 7.839, 2.389], [6.32, 6.362, 2.281], [0.686, 5.009, 9.886], [5.465, 5.35, 4.356], [0.818, 9.795, 1.074], [7.13, 3.538, 4.956], [7.167, 3.457, 10.717], [10.943, 12.224, 5.782], [6.531, 5.113, 9.001], [0.065, 6.853, 8.343], [9.947, 8.397, 5.692], [6.811, 12.463, 0.584], [1.695, 13.274, 0.19], [12.392, 12.547, 2.06], [14.015, 13.951, 12.769], [0.85, 12.317, 11.084], [8.339, 6.635, 10.15], [5.577, 4.083, 1.483], [13.018, 11.031, 0.208]], "Ge": [[12.937, 8.89, 4.253], [11.428, 12.361, 11.339], [12.705, 7.464, 10.158], [6.618, 13.732, 6.541], [7.648, 2.088, 2.833], [11.623, 10.937, 3.75], [5.551, 2.649, 8.101], [2.881, 4.856, 8.861], [8.809, 8.289, 3.526], [9.393, 13.841, 4.725], [4.018, 12.634, 4.613], [10.212, 5.08, 9.608], [3.121, 7.865, 7.095], [6.413, 14.113, 2.47], [10.273, 10.05, 10.877], [4.525, 9.254, 0.028], [8.837, 0.004, 12.441], [7.125, 12.082, 9.828], [13.462, 3.54, 8.429], [11.218, 0.686, 0.484], [0.199, 3.352, 1.959], [12.671, 2.222, 4.892], [1.402, 10.98, 6.28], [6.465, 7.23, 5.605], [7.843, 10.143, 13.125], [14.049, 0.169, 8.141], [5.456, 10.649, 6.749], [2.825, 5.804, 0.546], [3.737, 13.304, 8.523], [11.312, 9.287, 0.576], [1.147, 8.505, 13.146], [0.507, 13.348, 2.41]], "Se": [[4.135, 0.353, 2.981], [4.594, 11.484, 0.971], [7.861, 9.79, 10.599], [2.754, 9.085, 5.152], [1.801, 8.474, 8.975], [8.601, 6.598, 6.525], [13.221, 12.173, 9.398], [2.277, 4.461, 2.441], [1.709, 11.757, 3.749], [10.059, 1.966, 12.851], [9.959, 1.338, 3.046], [9.914, 12.774, 14.035], [7.766, 11.461, 7.487], [11.039, 8.731, 9.041], [13.444, 9.741, 6.377], [13.596, 9.172, 11.613], [1.011, 6.135, 13.246], [0.601, 1.391, 3.424], [9.669, 10.226, 2.211], [9.42, 13.443, 10.193], [13.568, 3.041, 13.926], [3.204, 9.278, 12.213], [12.659, 1.652, 9.598], [5.245, 2.233, 5.689], [12.625, 4.303, 3.099], [9.903, 8.58, 12.925], [0.391, 2.865, 6.449], [4.62, 4.799, 13.538], [6.492, 14.007, 12.864], [2.936, 14.048, 6.432], [11.63, 4.931, 7.654], [3.409, 7.871, 1.679], [8.039, 5.292, 12.096], [7.499, 12.544, 3.987], [4.555, 5.931, 10.19], [6.535, 8.178, 13.725], [12.228, 7.221, 1.192], [5.831, 0.32, 9.003], [2.22, 14.112, 10.247], [5.514, 8.188, 7.64], [12.892, 13.586, 5.85], [8.763, 6.215, 2.377], [11.658, 6.96, 4.835], [4.181, 11.041, 8.933], [6.631, 9.101, 4.109], [2.688, 1.279, 0.03], [11.786, 5.627, 11.396], [7.711, 3.248, 0.739], [8.696, 0.94, 6.587], [3.237, 2.568, 8.796], [9.202, 2.906, 9.556], [2.936, 5.584, 6.581]]}}, "run_times": ["melt and quench on a learned NEP in LAMMPS, and an anneal on PET-MAD-S 1.6, 6 runs (96 to 104 atoms): 944 to 1,083 s each on 4 vCPUs (AMD EPYC).", "r²SCAN+rVV10 relaxation in VASP, 6 runs (96 to 104 atoms): 519 to 1,645 s each on 16 vCPUs (AMD EPYC, Intel Xeon).", "r²SCAN response to a field in VASP, 4 runs (96 to 104 atoms): 1,983 to 3,139 s each on 16 vCPUs (AMD EPYC).", "r²SCAN+rVV10 force constants in VASP, 4 runs (96 to 104 atoms): 360 to 1,932 s each on 16 vCPUs (AMD EPYC, Intel Xeon).", "r²SCAN+rVV10 elastic constants in VASP, 6 runs (96 to 104 atoms): 647 to 1,002 s each on 16 vCPUs (AMD EPYC, Intel Xeon).", "HSE06 levels in VASP, 4 runs (96 to 104 atoms): 138 to 242 s each on 16 vCPUs (AMD EPYC, Intel Xeon).", "r²SCAN optical spectrum in VASP, 4 runs (96 to 104 atoms): 487 to 743 s each on 16 vCPUs (AMD EPYC, Intel Xeon)."]}